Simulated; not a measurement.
{"formula": "CaRhIrP2", "space_group": "C2/m", "property": "plasma frequency and Fermi velocity", "method": {"name": "r²SCAN", "program": "The DFT code and BoltzTraP2 26.3.1", "known_error": "In our tests on 28 metals, its plasma frequencies missed the measured ones by 13% in the median and were mostly too high, most of all in the magnets Fe and FeSn, at 1.7 and 2.6 times the measured."}, "notes": ["BoltzTraP2 interpolated the bands from 2482 irreducible k-points. The sums over the Fermi surface are at 300 K, without spin–orbit coupling. The plasma frequency is Drude's, unscreened. All electrons are taken to have one mean free path λ, which isn't calculated. Correlations that make electrons heavier are left out."], "values": {"plasma_frequency_eV": 3.52, "rms_fermi_velocity_1e5_m_per_s": 4.63, "resistivity_times_mean_free_path_1e-16_ohm_m2": 19.5, "lowest_plasma_frequency_eV": 2.18, "highest_plasma_frequency_eV": 4.25, "resistivity_times_mean_free_path_along_best_axis_1e-16_ohm_m2": 13.1, "resistivity_times_mean_free_path_along_worst_axis_1e-16_ohm_m2": 43.6}, "structure": {"cell": {"a": 11.622, "b": 3.97, "c": 8.927, "beta": 120.74}, "sites": [["Ca", "4i", 0.1921, 0, 0.1519], ["Rh", "4i", 0.0448, 0, 0.7274], ["Ir", "4i", 0.3487, 0, 0.5822], ["P", "4i", 0.1409, 0, 0.5557], ["P", "4i", 0.4506, 0, 0.143]], "relaxed_in": "r²SCAN", "starting_structure": "a calculated one from the Alexandria database"}, "ground_state": {"method": "r²SCAN", "program": "dft", "energy_above_hull_meV_per_atom": 87, "magnetic_order": "none"}, "notes_on_the_results": {"notes": ["The plasma frequency is 4.25 eV along b, 3.79 along [10−1] and 2.18 at 16° from [101], with a root mean square of 3.52. On their own k-mesh, these sums have 0.39 states per eV and atom at the Fermi level.", "The resistivity times λ is 13.1 × 10⁻¹⁶ Ω m² along b, 18.4 along [10−1] and 43.6 at 17° from [101], with a harmonic mean of 19.5."]}, "run_times": {"this_property": ["r²SCAN single point with band energies, 8 runs (10 atoms, 288 k-points): from 13 s (bands at 320 k-points) to 52 s (bands at 1,241 k-points) on 16 vCPUs (Intel Xeon), summing to 4.0 min.", "BoltzTraP2, band interpolation and Boltzmann transport, 4 runs (10 atoms, 5 bands): from 4 s (124 irreducible k-points) to 35 s (2,482 irreducible k-points) on 4 vCPUs (AMD EPYC), summing to 49 s.", "Together these used 68 vCPU-minutes."]}}